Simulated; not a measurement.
{"formula": "RbLiZrSe3", "space_group": "P2_1/m", "property": "spin–orbit splittings at the band edges", "method": {"name": "r²SCAN with spin–orbit coupling", "program": "dft", "known_error": "In our tests on 11 semiconductors with no atom heavier than tellurium, r²SCAN's split-off energies were typically 5% under the measured ones (in Carrier and Wei, arXiv:cond-mat/0403409), while its gaps are usually too narrow, and its spin splittings have had only one test against measurement (Sakano et al., arXiv:1205.3005)."}, "notes": ["The bands, and so the gap, were made self-consistent with spin–orbit coupling, with no atom moved.", "The crystal has an inversion, which with time reversal keeps every level twofold, so no band's spins are split.", "Coordinates of k are in the reciprocal axes of the conventional cell.", "The remaining notes are on the crystal's structure and ground state.", "The gap in r²SCAN+rVV10 is typically 20 to 30% too narrow, by our tests."], "structure": {"cell": {"a": 8.956, "b": 3.985, "c": 9.611, "beta": 110}, "sites": [["Rb", "2e", 0.2208, 0.25, 0.2606], ["Li", "2e", 0.0763, 0.25, 0.6016], ["Zr", "2e", 0.6803, 0.25, 0.1553], ["Se", "2e", 0.1278, 0.25, 0.8735], ["Se", "2e", 0.5322, 0.25, 0.8505], ["Se", "2e", 0.7806, 0.25, 0.4433]], "relaxed_in": "r²SCAN+rVV10", "starting_structure": "a calculated one from the Alexandria database"}, "values": {"r²SCAN_gap_without_the_coupling_eV": 1.36, "r²SCAN_gap_with_the_coupling_eV": 1.24, "valence_top_at": "Γ", "conduction_bottom_at": "zone-boundary point k = (0, 0, 0.5)", "valence_spin_splitting_meV": 0, "valence_spin_splitting_coefficient_α_eV_Å": 0, "conduction_spin_splitting_meV": 0, "conduction_spin_splitting_coefficient_α_eV_Å": 0}, "ground_state": {"method": "r²SCAN+rVV10", "program": "dft", "energy_above_hull_meV_per_atom": 0, "magnetic_order": "none"}, "notes_on_the_results": {"notes": ["Without the coupling, neither edge is a threefold level that lies clear of the other bands, so no split-off energy is given."]}, "run_times": {"this_property": ["r²SCAN single point, 2 runs (12 atoms): 16 s (32 k-points) and 34 s (120 k-points) on 4 vCPUs (Intel Xeon).", "r²SCAN single point with band energies (12 atoms, 32 k-points, bands at 85 k-points): 13 s on 16 vCPUs (Intel Xeon).", "r²SCAN single point with band energies, 3 runs (12 atoms, 32 k-points): from 12 s (bands at 9 k-points) to 22 s (bands at 25 k-points) on 4 vCPUs (Intel Xeon), summing to 48 s.", "r²SCAN+SOC single point with band energies (12 atoms, 32 k-points, with a search for the band edges over many further k-points): 27 s on 16 vCPUs (Intel Xeon).", "Together these used 17 vCPU-minutes."]}}